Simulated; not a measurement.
{"formula": "La2Rh3PtIn2", "space_group": "P3m1", "property": "Bader charges", "method": {"name": "r²SCAN, with Bader's analysis of the density", "program": "our DFT code", "known_error": "In our tests on over 100 crystals, our DFT code's and VASP's mean charges of an element differed by 0.01 e in the median, and by about 0.3 e at most, in perchlorates, where our DFT code's match a calculation with all the electrons."}, "notes": ["Sites are numbered by element in the order of the structure's list, and are given only where an element's atoms differ by 0.05 e or more.", "A Bader charge is not an oxidation state: in a salt it's usually smaller, and in an alloy it also counts how the atoms share the space.", "Our own script averages the atoms' charges, and gives any maximum of the density on a bond between two like atoms of a non-metal or metalloid to those atoms.", "Electrons between the atoms, as in an electride, count as an atom's unless the density has a maximum there.", "The values leave out spin–orbit coupling."], "values": {"mean_charges_e": {"La": 1.51, "Rh": -0.86, "Pt": -1.19, "In": 0.37}, "charges_of_unlike_sites_e": {"La1": 1.54, "La2": 1.49, "In1": 0.26, "In2": 0.47}, "mean_basin_volumes_Å3": {"La": 21.0, "Rh": 21.3, "Pt": 24.4, "In": 19.7}}, "structure": {"cell": {"a": 4.571, "c": 9.378}, "sites": [["La", "1a", 0, 0, 0], ["La", "1b", "1/3", "2/3", 0.4912], ["Rh", "1a", 0, 0, 0.3222], ["Rh", "1a", 0, 0, 0.6666], ["Rh", "1b", "1/3", "2/3", 0.1695], ["Pt", "1b", "1/3", "2/3", 0.8241], ["In", "1c", "2/3", "1/3", 0.2458], ["In", "1c", "2/3", "1/3", 0.7402]], "relaxed_in": "r²SCAN", "starting_structure": "a calculated one from the Open Quantum Materials Database"}, "ground_state": {"method": "r²SCAN", "program": "our DFT code", "energy_above_hull_meV_per_atom": 79, "magnetic_order": "none"}, "run_times": {"this_property": ["Our DFT code, r²SCAN single point with Bader charges (8 atoms, 576 k-points): 62 s on 4 vCPUs (Intel Xeon)."]}}